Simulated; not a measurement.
{"formula": "Yb3Pd2Ga9", "space_group": "Immm", "property": "surface energy and work function", "of": {"face": "(0 1 1)", "terminations": ["half a plane of Ga, with Ga at 0.92 Å and Yb at 1.09 Å beneath it as cut", "half a plane of Ga, with YbGa at 1.14 Å beneath it as cut"]}, "method": {"name": "r²SCAN on a slab", "program": "dft", "known_error": "In our r²SCAN tests, work functions were 0.2 eV too low on average and up to 0.7 (37 faces of 16 crystals), and five elements' mean surface energies within 21% of measurement; compounds' are untested."}, "notes": ["The surface stress is rough: in our test on one face of a metal, it went from 0.8 to 1.9 N/m with the mesh and the thickness.", "The cut leaves half of one plane on each side, and a face that ends in a whole plane can have very different values.", "The cut breaks 24.2 Yb–Ga (3.04 to 3.35 Å), 9.1 Ga–Ga (2.54 to 2.70 Å), 6.0 Pd–Ga (2.62 to 2.74 Å) and 3.0 Yb–Yb (3.72 Å) bonds per nm², for the two new faces together.", "The slab's two sides differ, so its energy and stress are their means, and any pair of numbers is in the order of the terminations.", "The slab is bare and stoichiometric. A learned potential (PET-OMat) chose its cut and starting positions, from which r²SCAN relaxed it, with its middle held. A reconstruction may have been missed, and no other thickness was tried.", "The values leave out spin–orbit coupling.", "The remaining notes are on the crystal's structure and ground state.", "r²SCAN binds trivalent Yb too weakly, by about 0.6 eV for each Yb atom beyond its usual error, and divalent YbCl₂ by 0.4, in our tests against measurement. It also puts Yb's filled 4f levels too high, which narrows the gap of a compound of divalent Yb or closes it."], "caution": "The crystal's structure or ground state is in some doubt; see the notes after the results.", "values": {"mean_surface_energy_J_per_m2": 1.17, "work_function_eV": [4.13, 3.82], "mean_tensile_surface_stress_averaged_over_directions_N_per_m": 0.7, "outer_atoms_move_out_from_slab_middle_A": [{"Ga": -0.3}, {"Ga": -0.28}]}, "structure": {"cell": {"a": 4.222, "b": 9.548, "c": 12.441}, "sites": [["Yb", "2a", 0, 0, 0], ["Yb", "4i", 0, 0, 0.299], ["Pd", "4h", 0, 0.182, 0.5], ["Ga", "2d", 0.5, 0, 0.5], ["Ga", "8l", 0, 0.2817, 0.1379], ["Ga", "8l", 0, 0.3668, 0.3447]], "relaxed_in": "r²SCAN", "starting_structure": "a calculated one from the Materials Project", "slab": {"atoms": 56, "thickness_A": 15.1, "surface_cell": {"a": 8.12, "b": 8.44, "gamma": 105.1}}}, "ground_state": {"method": "r²SCAN", "program": "dft", "energy_above_hull_meV_per_atom": 0, "magnetic_order": "none"}, "notes_on_the_results": {"notes": ["Another cut of this face gives 1.12 J/m², as the mean of its two sides.", "Another cut of this face gives 1.17 J/m².", "The remaining notes are on the crystal's structure and ground state.", "Spin–orbit coupling takes the ground state's density of states at the Fermi level from 0.56 to 1.77 per eV per atom. So large a change may come from a sharp peak, and is then unreliable."]}, "run_times": {"this_property": ["The learned potential PET-OMat, first guess at the structure, which DFT may not use (14 atoms): 8 s on 4 vCPUs (AMD EPYC).", "The learned potential PET-OMat, screening and relaxations of candidate slabs, 4 runs (at most 112 atoms): from 37 s (1 face) to 5.1 min (14 faces) on 16 vCPUs (AMD EPYC), summing to 9.3 min.", "r²SCAN relaxation in a fixed cell, 5 runs (cell with vacuum): from 42 s (28 atoms, 36 k-points, 5 steps) to 11 min (56 atoms, 25 k-points, 6 steps) on 16 vCPUs (Intel Xeon), summing to 21 min.", "r²SCAN single point, 9 runs: from 54 s (70 atoms, 30 k-points, cell with vacuum) to 9.1 min (56 atoms, 49 k-points, cell with vacuum) on 16 vCPUs, summing to 29 min.", "Together these used 16 vCPU-hours.", "These runs were for 5 cuts of its faces together."]}}